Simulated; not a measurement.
{"formula": "Pb9TiO11", "space_group": "P4", "property": "electric field gradients and quadrupole couplings", "method": {"name": "r²SCAN+rVV10", "program": "dft", "known_error": "In our tests on 74 crystals, 83 quadrupole couplings of various elements lay typically 10% from the measured ones, and within 25% four times in five, though small ones can be far off."}, "notes": ["The gradients are for atoms at rest. Vzz is the tensor's principal value of largest size. A coupling is the size of eQVzz/h, for the isotope's tabulated quadrupole moment Q (Stone, IAEA, INDC(NDS)-0833, 2021). A site's number counts its element's sites in the structure's order.", "Spin–orbit coupling is left out, which can move the gradients at and beside Pb. In our tests it moved some heavy elements' by next to nothing, and Bi's in Bi₂Se₃ by over half.", "We haven't compared a gradient at Pb1, Pb2 and Pb3 with measurement, so the known error doesn't cover it.", "The remaining notes are on the crystal's structure and ground state.", "The gap in r²SCAN+rVV10 is typically 20 to 30% too narrow, by our tests.", "With spin–orbit coupling a gap in r²SCAN+rVV10 is usually too narrow, so it needn't be nearer the real one than the gap without."], "caution": "Some of these results are doubtful; see the notes after them.", "structure": {"cell": {"a": 8.959, "c": 4.741}, "sites": [["Pb", "1a", 0, 0, 0], ["Pb", "4d", 0.1017, 0.3027, 0.5137], ["Pb", "4d", 0.1969, 0.6032, 0.0178], ["Ti", "1b", 0.5, 0.5, 0.7783], ["O", "1b", 0.5, 0.5, 0.1445], ["O", "2c", 0, 0.5, 0.7655], ["O", "4d", 0.1035, 0.8015, 0.756], ["O", "4d", 0.3024, 0.4041, 0.7497]], "relaxed_in": "r²SCAN+rVV10", "starting_structure": "a calculated one from the Alexandria database"}, "values": {"sites": {"Pb1": {"Vzz_1e21_V_per_m2": -23.3, "asymmetry": 0.0}, "Pb2": {"Vzz_1e21_V_per_m2": -21.7, "asymmetry": 0.34}, "Pb3": {"Vzz_1e21_V_per_m2": -21.1, "asymmetry": 0.12}, "Ti": {"Vzz_1e21_V_per_m2": 4.95, "asymmetry": 0.0, "Vzz_axis": "along c (towards a neighbouring O)", "isotope": "49Ti", "quadrupole_coupling_size_MHz": 29.5, "highest_NQR_line_MHz": 6.33}, "O1": {"Vzz_1e21_V_per_m2": -0.094, "asymmetry": 0.0, "isotope": "17O", "quadrupole_coupling_size_MHz": 0.058, "highest_NQR_line_MHz": 0.018}, "O2": {"Vzz_1e21_V_per_m2": 1.02, "asymmetry": 0.21, "isotope": "17O", "quadrupole_coupling_size_MHz": 0.633, "highest_NQR_line_MHz": 0.188}, "O3": {"Vzz_1e21_V_per_m2": -0.91, "asymmetry": 0.9, "isotope": "17O", "quadrupole_coupling_size_MHz": 0.56, "highest_NQR_line_MHz": 0.151}, "O4": {"Vzz_1e21_V_per_m2": -2.52, "asymmetry": 0.19, "isotope": "17O", "quadrupole_coupling_size_MHz": 1.56, "highest_NQR_line_MHz": 0.464}}}, "ground_state": {"method": "r²SCAN+rVV10", "program": "dft", "energy_above_hull_meV_per_atom": 64, "magnetic_order": "none"}, "notes_on_the_results": {"notes": ["Where the asymmetry is near 1, Vzz's sign and axis say little."]}, "run_times": {"this_property": ["r²SCAN+rVV10 single point with electric field gradients (21 atoms, 108 k-points): 18 s on 16 vCPUs (AMD EPYC)."]}}